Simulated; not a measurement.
{"material": "amorphous SiO₂/largely crystalline HfO₂ with an oxide layer of 75% Mo and 25% Ba", "family": "dipole layers between amorphous silica and largely crystalline hafnia", "design": {"dopant": "Mo", "codopant": "Ba", "share": 25}, "added_cations_1e14_per_cm2": {"Ba": 1.81, "Mo": 5.44}, "method": "Learned potentials made this structure. NEP89 quenched the two films, and PET-MAD relaxed them, and then, with every mass set to 25 u, melted the middle of the stack at 5000 K, held it at 3200 K for 4.5 ps, cooled it to 1400 K in 9 ps and then to 100 K, and relaxed it. r²SCAN at 500 eV (PAW, Γ point, dipole correction) then relaxed it for up to 12 steps, towards 0.12 eV/Å. Atoms tagged 0 stayed where the potentials put them, and those tagged 2 moved as one body. The undoped stacks' and crystalline oxides' values were calculated beforehand in the DFT code, with the same PAW files. A threshold shift is the vacuum step of a blank, which is the same stack with a layer of HfO₂, less this stack's.", "check_against_measurements": "This method missed its check: for six elements, differences between mean shifts were 0.32 V off, where 0.25 was allowed and predicting no change gives 0.44. That supports a large change's direction, and not its size. The other quantities are unchecked. No measured shift was compared for Ba. No measured shift was compared for Mo.", "limits": "There is no silicon channel, gate metal or fixed charge, and the layer was put at the interface by hand. The potentials have no explicit long-range electrostatics. PET-MAD's energies favour large dipoles more than r²SCAN's do, so it probably exaggerates differences between layers. The slab's free faces can set its gap. The melt's height is fixed by an assumed volume for each oxide, which the added thickness mostly repeats.", "note": "This is one small glass. Its step scatters from glass to glass by 0.6 to 1.2 V, depending on the layer, so only the mean of many is a prediction. A state's shares are as the DFT code divides it among the atoms, and another division would give other shares.", "zero_of_the_shifts": "The blank only adds HfO₂ to HfO₂, which should shift nothing, yet its vacuum step lies 0.26 ± 0.05 V from that of the stack with no layer, for an unknown cause. So the zero of these shifts is unsure by about that much, and those from the blank were mostly more negative than the measured ones.", "threshold_shift_of_all_cells_V": {"mean": -0.727, "standard_error": 0.089, "cells": 125, "mean_from_the_stack_with_no_layer": -0.458}, "r2SCAN": {"vacuum_step_hafnia_less_silica_eV": -1.205, "slab_gap_eV": 2.073, "highest_filled_state_shares": {"O": 0.94, "Si": 0.04, "Hf": 0.0, "Mo": 0.0, "Ba": 0.01}, "lowest_empty_state_shares": {"O": 0.4, "Si": 0.0, "Hf": 0.01, "Mo": 0.59, "Ba": 0.0}, "threshold_shift_V": -0.09, "largest_force_left_eV_per_angstrom": 0.115, "dopants": {"Ba": {"effective_coordination_number": 4.51, "oxygen_bond_angstrom": 2.626, "share_of_its_oxygens_on_Si": 0.18, "share_of_its_oxygens_on_Hf": 0.18}, "Mo": {"effective_coordination_number": 3.73, "oxygen_bond_angstrom": 1.772, "share_of_its_oxygens_on_Si": 0.09, "share_of_its_oxygens_on_Hf": 0.36}}, "Si_O_Si_bridges": 46, "oxygens_on_one_Si": 4, "O_O_bonds": 0}, "structure_from_the_learned_potentials": {"cell_angstrom": [10.5, 10.5, 31.0], "elements": "O O Si O O O O Si O O O Si O O O Si O Si Si O O O O O O O Si O Si Si O O O Si O O Si O Si O Si O O O O Si O O Si O Si O O O O Si O O Si O O Si Si O O Si Si O Si Si O O O O Hf O O O O O O O O O Hf Hf O Hf Hf O O Hf O Hf O O O Hf O Hf Hf O O O O O O Hf Hf O O O Hf Hf O O Hf O Hf O O Hf O O O Hf O O O O Hf Hf O Hf O O O Hf O O O O Hf Hf O O O Mo O O O Mo O O O Ba Mo O Mo O O Mo O Mo O Ba O O O O O O", "tags": "1000100110000110010010110010011010101111100110011111001110000100111100112212111222122212111221121121212122212211121212112222122111122211211121211111111111111111111111111111", "positions_angstrom": [[6.367, 9.176, 10.125], [10.329, 9.98, 5.695], [3.38, 1.358, 6.398], [6.757, 5.049, 8.592], [0.774, 9.069, 10.087], [6.169, 8.656, 5.894], [4.841, 9.188, 8.077], [3.563, 9.237, 11.95], [3.844, 5.35, 12.644], [3.032, 5.545, 5.469], [8.821, 7.913, 5.77], [7.364, 7.682, 6.438], [7.902, 3.769, 6.623], [8.198, 7.629, 10.667], [3.2, 1.903, 10.653], [0.332, 0.782, 6.513], [10.494, 8.426, 7.803], [4.199, 2.079, 9.387], [10.331, 9.633, 8.892], [9.469, 2.91, 8.619], [5.648, 4.053, 14.136], [4.723, 3.605, 9.219], [5.046, 5.969, 10.42], [5.384, 0.969, 9.586], [10.488, 4.592, 6.914], [1.016, 7.548, 5.504], [9.937, 3.987, 9.75], [3.54, 8.05, 6.132], [9.413, 3.357, 7.058], [3.979, 6.486, 11.544], [4.567, 9.889, 19.877], [0.295, 0.471, 8.116], [6.781, 3.97, 10.95], [10.304, 8.426, 6.173], [2.568, 6.912, 10.784], [1.853, 0.997, 6.077], [1.326, 7.941, 11.13], [4.479, 7.917, 12.27], [3.157, 1.553, 12.24], [9.573, 3.166, 17.992], [8.116, 3.979, 11.898], [9.912, 2.078, 6.191], [6.963, 6.157, 6.134], [7.888, 3.082, 13.17], [0.973, 4.41, 9.388], [3.625, 4.202, 6.236], [1.872, 6.428, 7.635], [2.006, 8.876, 12.297], [7.699, 8.567, 9.465], [3.741, 9.515, 10.356], [5.814, 4.652, 9.841], [10.437, 2.106, 14.777], [3.558, 1.579, 8.005], [3.666, 2.724, 5.546], [1.598, 1.214, 12.632], [5.062, 9.878, 9.504], [3.965, 0.15, 12.636], [4.324, 0.111, 5.931], [2.386, 6.914, 6.151], [5.187, 4.408, 6.603], [7.48, 7.823, 8.037], [9.164, 6.43, 11.078], [4.714, 9.126, 6.475], [2.556, 3.998, 7.459], [0.082, 7.022, 11.588], [6.77, 2.892, 14.352], [4.05, 4.191, 13.813], [9.463, 3.359, 11.16], [6.7, 4.818, 6.98], [1.29, 4.928, 7.871], [9.27, 5.485, 9.755], [8.784, 9.769, 9.319], [6.376, 5.718, 25.466], [1.126, 8.472, 23.706], [2.839, 3.351, 20.146], [1.118, 5.744, 23.514], [4.403, 7.263, 19.553], [9.937, 9.85, 21.786], [2.827, 6.553, 17.401], [4.63, 8.474, 23.694], [4.628, 0.499, 23.509], [6.376, 0.468, 25.462], [7.684, 3.339, 15.688], [2.874, 5.719, 25.46], [9.879, 9.592, 24.003], [8.124, 1.755, 25.099], [2.905, 4.635, 21.781], [8.125, 7.004, 25.096], [1.132, 0.812, 21.397], [2.862, 9.838, 21.838], [4.811, 0.864, 17.258], [4.626, 1.757, 25.092], [4.625, 3.222, 23.703], [4.599, 0.796, 21.42], [1.226, 9.985, 19.822], [9.876, 8.157, 25.531], [1.161, 7.486, 19.832], [8.129, 0.699, 21.382], [6.374, 8.159, 25.518], [4.635, 6.054, 21.413], [4.626, 7.009, 25.087], [1.04, 4.697, 19.882], [6.374, 2.909, 25.527], [6.404, 1.841, 21.686], [1.122, 3.22, 23.703], [9.873, 5.715, 25.466], [8.132, 8.469, 23.706], [9.982, 8.728, 19.992], [9.871, 4.339, 23.996], [9.872, 2.907, 25.524], [9.696, 7.152, 21.333], [2.851, 1.878, 21.705], [8.143, 5.867, 21.442], [2.872, 4.34, 23.996], [2.901, 7.156, 21.628], [2.879, 8.158, 25.517], [2.83, 8.618, 20.169], [9.879, 0.466, 25.475], [9.878, 3.32, 20.113], [3.206, 4.017, 18.184], [2.873, 2.908, 25.523], [2.879, 9.591, 23.992], [8.131, 0.493, 23.518], [4.627, 5.744, 23.51], [9.89, 4.619, 21.866], [1.124, 1.755, 25.095], [2.88, 0.467, 25.46], [4.781, 4.779, 19.912], [9.521, 5.742, 16.418], [6.295, 9.825, 21.812], [6.388, 3.284, 20.216], [6.376, 4.34, 23.997], [8.122, 3.215, 23.703], [1.123, 7.006, 25.095], [4.65, 9.23, 15.589], [8.923, 7.489, 18.653], [8.123, 5.743, 23.514], [1.073, 6.042, 21.332], [8.129, 4.601, 19.957], [1.158, 2.215, 19.859], [1.121, 0.497, 23.514], [2.812, 9.286, 17.889], [6.382, 9.592, 23.992], [6.277, 8.756, 19.988], [4.595, 2.24, 19.974], [10.048, 9.936, 18.027], [9.858, 1.882, 21.607], [1.131, 10.048, 17.293], [1.484, 1.207, 17.315], [6.35, 4.627, 21.899], [8.366, 8.242, 15.796], [4.628, 9.697, 17.246], [6.475, 3.208, 18.149], [0.596, 8.035, 16.708], [1.087, 10.136, 15.338], [1.212, 4.172, 16.474], [0.424, 0.686, 13.981], [8.076, 9.664, 19.993], [4.091, 5.672, 18.139], [3.718, 2.765, 13.058], [7.904, 0.957, 17.097], [7.95, 2.626, 17.341], [8.102, 2.049, 19.831], [9.434, 7.398, 16.883], [6.105, 8.904, 17.95], [6.858, 9.611, 14.064], [9.532, 10.424, 13.332], [3.086, 4.442, 15.008], [5.415, 5.718, 17.1], [8.48, 5.542, 12.244], [6.504, 7.1, 21.127], [6.32, 1.392, 14.43]]}, "structure_after_r2SCAN": {"cell_angstrom": [10.5, 10.5, 31.0], "elements": "O O Si O O O O Si O O O Si O O O Si O Si Si O O O O O O O Si O Si Si O O O Si O O Si O Si O Si O O O O Si O O Si O Si O O O O Si O O Si O O Si Si O O Si Si O Si Si O O O O Hf O O O O O O O O O Hf Hf O Hf Hf O O Hf O Hf O O O Hf O Hf Hf O O O O O O Hf Hf O O O Hf Hf O O Hf O Hf O O Hf O O O Hf O O O O Hf Hf O Hf O O O Hf O O O O Hf Hf O O O Mo O O O Mo O O O Ba Mo O Mo O O Mo O Mo O Ba O O O O O O", "tags": "1000100110000110010010110010011010101111100110011111001110000100111100112212111222122212111221121121212122212211121212112222122111122211211121211111111111111111111111111111", "positions_angstrom": [[6.365, 9.185, 10.121], [10.329, 9.98, 5.695], [3.38, 1.358, 6.398], [6.757, 5.049, 8.592], [0.771, 9.087, 10.088], [6.169, 8.656, 5.894], [4.841, 9.188, 8.077], [3.561, 9.268, 11.934], [3.761, 5.414, 12.641], [3.032, 5.545, 5.469], [8.821, 7.913, 5.77], [7.364, 7.682, 6.438], [7.902, 3.769, 6.623], [8.205, 7.632, 10.648], [3.176, 1.896, 10.649], [0.332, 0.782, 6.513], [10.494, 8.426, 7.803], [4.189, 2.082, 9.392], [10.331, 9.633, 8.892], [9.469, 2.91, 8.619], [5.58, 4.261, 14.174], [4.723, 3.605, 9.219], [5.036, 5.972, 10.419], [5.382, 0.978, 9.585], [10.488, 4.592, 6.914], [1.016, 7.548, 5.504], [9.93, 3.981, 9.76], [3.54, 8.05, 6.132], [9.413, 3.357, 7.058], [3.965, 6.519, 11.525], [4.347, 10.106, 19.962], [0.295, 0.471, 8.116], [6.771, 3.983, 10.958], [10.304, 8.426, 6.173], [2.565, 6.944, 10.749], [1.853, 0.997, 6.077], [1.331, 7.963, 11.125], [4.478, 7.948, 12.238], [3.184, 1.599, 12.254], [9.386, 3.408, 18.067], [8.095, 4.007, 11.917], [9.912, 2.078, 6.191], [6.963, 6.157, 6.134], [7.826, 3.198, 13.242], [0.968, 4.401, 9.387], [3.625, 4.202, 6.236], [1.872, 6.428, 7.635], [2.013, 8.9, 12.286], [7.696, 8.576, 9.46], [3.731, 9.543, 10.341], [5.808, 4.658, 9.842], [10.431, 2.423, 14.8], [3.558, 1.579, 8.005], [3.666, 2.724, 5.546], [1.645, 1.32, 12.753], [5.062, 9.886, 9.5], [3.986, 0.179, 12.62], [4.324, 0.111, 5.931], [2.386, 6.914, 6.151], [5.187, 4.408, 6.603], [7.48, 7.823, 8.037], [9.176, 6.443, 11.065], [4.714, 9.126, 6.475], [2.556, 3.998, 7.459], [0.088, 7.041, 11.583], [6.693, 3.104, 14.43], [3.986, 4.247, 13.794], [9.43, 3.362, 11.172], [6.7, 4.818, 6.98], [1.29, 4.928, 7.871], [9.28, 5.487, 9.75], [8.78, 9.777, 9.304], [6.138, 5.95, 25.522], [0.888, 8.704, 23.761], [2.608, 3.581, 20.205], [0.88, 5.976, 23.57], [4.141, 7.463, 19.577], [9.732, 10.079, 21.822], [2.665, 6.777, 17.32], [4.392, 8.706, 23.75], [4.39, 0.731, 23.565], [6.138, 0.7, 25.517], [7.579, 3.584, 15.769], [2.636, 5.952, 25.516], [9.641, 9.824, 24.059], [7.886, 1.987, 25.154], [2.681, 4.868, 21.833], [7.887, 7.236, 25.152], [0.905, 1.04, 21.447], [2.598, 10.071, 21.882], [4.586, 1.11, 17.325], [4.388, 1.989, 25.148], [4.387, 3.455, 23.759], [4.366, 1.029, 21.478], [1.022, 10.228, 19.799], [9.638, 8.389, 25.586], [0.927, 7.729, 19.906], [7.897, 0.94, 21.439], [6.136, 8.391, 25.574], [4.402, 6.268, 21.471], [4.388, 7.241, 25.143], [0.808, 4.939, 19.955], [6.136, 3.141, 25.583], [6.173, 2.074, 21.731], [0.884, 3.452, 23.759], [9.635, 5.947, 25.522], [7.894, 8.701, 23.761], [9.741, 8.962, 20.035], [9.633, 4.571, 24.052], [9.634, 3.139, 25.579], [9.44, 7.382, 21.359], [2.616, 2.114, 21.768], [7.899, 6.094, 21.5], [2.634, 4.572, 24.052], [2.681, 7.389, 21.681], [2.641, 8.391, 25.573], [2.611, 8.843, 20.216], [9.641, 0.699, 25.531], [9.651, 3.555, 20.177], [2.966, 4.29, 18.255], [2.635, 3.14, 25.579], [2.641, 9.824, 24.048], [7.893, 0.725, 23.574], [4.389, 5.976, 23.566], [9.647, 4.856, 21.924], [0.886, 1.988, 25.151], [2.642, 0.7, 25.516], [4.568, 5.007, 19.962], [9.409, 6.051, 16.421], [6.067, 10.059, 21.879], [6.152, 3.514, 20.255], [6.138, 4.572, 24.053], [7.884, 3.448, 23.759], [0.885, 7.238, 25.15], [4.473, 9.512, 15.617], [8.687, 7.756, 18.677], [7.885, 5.975, 23.57], [0.832, 6.283, 21.393], [7.892, 4.838, 20.01], [0.928, 2.446, 19.931], [0.883, 0.729, 23.57], [2.63, 9.528, 17.963], [6.144, 9.824, 24.048], [6.062, 8.995, 20.047], [4.356, 2.467, 20.031], [9.788, 10.264, 18.141], [9.627, 2.112, 21.672], [0.911, 10.328, 17.486], [1.259, 1.485, 17.424], [6.115, 4.855, 21.954], [8.179, 8.52, 15.823], [4.418, 9.941, 17.28], [6.255, 3.422, 18.197], [0.395, 8.375, 16.842], [0.965, 10.421, 15.471], [1.046, 4.398, 16.467], [0.385, 0.946, 14.087], [7.839, 9.905, 20.062], [3.884, 5.926, 18.171], [3.852, 2.823, 12.972], [7.697, 1.193, 17.148], [7.758, 2.854, 17.428], [7.879, 2.283, 19.879], [9.24, 7.689, 16.922], [5.871, 9.126, 18.012], [6.729, 9.878, 14.095], [9.459, 10.73, 13.458], [2.937, 4.374, 14.939], [5.244, 5.914, 17.179], [8.495, 5.562, 12.233], [6.258, 7.327, 21.164], [6.202, 1.626, 14.569]]}, "run_times": ["melt and quench of 2 cells with the learned potential PET-MAD, 64 runs (172 atoms): 2,215 to 5,011 s each on 4 vCPUs (AMD EPYC, Intel Xeon).", "r²SCAN relaxation, 128 runs (172 atoms): 112 to 2,247 s each on 16 vCPUs (AMD EPYC, Intel Xeon).", "HSE06 single point, 4 runs (172 atoms): 556 to 752 s each on 16 vCPUs (AMD EPYC, Intel Xeon)."]}